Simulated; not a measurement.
{"formula": "Hf3Ni5", "space_group": "Cmcm", "property": "plasma frequency and Fermi velocity", "method": {"name": "r²SCAN", "program": "The DFT code and BoltzTraP2 26.3.1", "known_error": "In our tests on 28 metals, its plasma frequencies missed the measured ones by 13% in the median and were mostly too high, most of all in the magnets Fe and FeSn, at 1.7 and 2.6 times the measured."}, "notes": ["BoltzTraP2 interpolated the bands from 2886 irreducible k-points. The sums over the Fermi surface are at 300 K, without spin–orbit coupling. The plasma frequency is Drude's, unscreened. All electrons are taken to have one mean free path λ, which isn't calculated. Correlations that make electrons heavier are left out."], "structure": {"cell": {"a": 8.202, "b": 6.35, "c": 8.823}, "sites": [["Hf", "4c", 0, 0.1457, 0.25], ["Hf", "8e", 0.2983, 0, 0], ["Ni", "4c", 0, 0.5453, 0.25], ["Ni", "8f", 0, 0.1766, 0.5558], ["Ni", "8g", 0.2158, 0.7942, 0.25]], "relaxed_in": "r²SCAN", "starting_structure": "a calculated one from the Alexandria database"}, "values": {"plasma_frequency_eV": 2.38, "rms_fermi_velocity_1e5_m_per_s": 2.28, "resistivity_times_mean_free_path_1e-16_ohm_m2": 21.1, "lowest_plasma_frequency_eV": 2.09, "highest_plasma_frequency_eV": 2.58, "resistivity_times_mean_free_path_along_best_axis_1e-16_ohm_m2": 18.8, "resistivity_times_mean_free_path_along_worst_axis_1e-16_ohm_m2": 26.3}, "ground_state": {"method": "r²SCAN", "program": "dft", "energy_above_hull_meV_per_atom": 40, "magnetic_order": "none"}, "notes_on_the_results": {"notes": ["The plasma frequency is 2.58 eV along c, 2.46 along b and 2.09 along a, with a root mean square of 2.38. On their own k-mesh, these sums have 0.60 states per eV and atom at the Fermi level.", "The resistivity times λ is 18.8 × 10⁻¹⁶ Ω m² along c, 19.6 along b and 26.3 along a, with a harmonic mean of 21.1."]}, "run_times": {"this_property": ["r²SCAN single point with band energies, 14 runs (16 atoms, 216 k-points): from 14 s (bands at 69 k-points) to 69 s (bands at 577 k-points) on 16 vCPUs (AMD EPYC), summing to 9.8 min.", "BoltzTraP2, band interpolation and Boltzmann transport, 5 runs (16 atoms, 10 bands): from 2 s (69 irreducible k-points) to 44 s (2,886 irreducible k-points) on 4 vCPUs (AMD EPYC), summing to 59 s.", "Together these used 2.7 vCPU-hours."]}}